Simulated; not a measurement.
{"formula": "BaMo2F8", "space_group": "Immm", "property": "dielectric response", "method": {"name": "r²SCAN+U (U = 2.7 eV on Mo) finite displacements for the vibrations and the Born charges, by forces and Berry phases, and HSE06 perturbation theory for the electronic permittivity, at 0 K, in its magnetic order and averaged over that order's domains", "program": "dft", "known_error": "In our tests of this method on magnetic insulators in which HSE06 gave a value, most of them with a U, the electronic permittivity was typically 5% from the measured one (12 crystals, whose mean errors reached 10%), and the static one typically 7% (15, many measured at room temperature, whose mean errors reached 21%), but no tested crystal had a moment on a 4d or 5d metal."}, "notes": ["Perturbation theory here doesn't take r²SCAN with spin, so the electronic permittivity is HSE06's, on the same structure.", "The indices and the reflectance, at normal incidence, hold well below the gap and above the vibrations, and the polarisability is by Clausius and Mossotti's relation. A single permittivity is a mean over directions, and the single index and the reflectance follow from the mean electronic permittivity. The principal indices are listed lowest first, and the birefringence is their spread.", "Tensors have x along a and y in the plane of a and b, and a Born tensor is that of the atom at its site's listed position, with a row for each direction of the field. An element's sites are numbered in the structure's order.", "The listed frequencies are harmonic, at Γ and transverse, with each degenerate set given once. Stability away from Γ wasn't calculated.", "The remaining notes are on the crystal's structure and ground state.", "The gap in r²SCAN+U may be too narrow, but a U on Mo or W can also open a gap in a crystal that is really a metal.", "r²SCAN+U can choose the wrong magnetic order, or give one to a crystal that really has none."], "caution": "The crystal's structure or ground state is in some doubt; see the notes after the results.", "structure": {"cell": {"a": 4.125, "b": 8.226, "c": 9.511}, "sites": [["Ba", "2a", 0, 0, 0], ["Mo", "4j", 0.5, 0, 0.3227], ["F", "4g", 0, 0.3431, 0], ["F", "4i", 0, 0, 0.3099], ["F", "8l", 0, 0.3472, 0.3434]], "relaxed_in": "r²SCAN+U (U = 2.7 eV on Mo)", "starting_structure": "a calculated one from the Alexandria database"}, "values": {"static_permittivity": 6.85, "electronic_permittivity": 2.56, "ionic_permittivity": 4.29, "refractive_index": 1.6, "principal_refractive_indices": [1.525, 1.636, 1.636], "birefringence": 0.111, "reflectance_below_the_gap": 0.053, "electronic_polarisability_Å3_per_formula_unit": 13.2, "static_permittivity_tensor": [[8.15, 0, 0], [0, 5.21, 0], [0, 0, 7.19]], "electronic_permittivity_tensor": [[2.68, 0, 0], [0, 2.33, 0], [0, 0, 2.68]], "born_charges_e": [{"site": "Ba", "mean": 2.68, "tensor": [[2.82, 0, 0], [0, 2.45, 0], [0, 0, 2.77]]}, {"site": "Mo", "mean": 3.38, "tensor": [[3.54, 0, 0], [0, 2.63, 0], [0, 0, 3.96]]}, {"site": "F1", "mean": -1.19, "tensor": [[-0.44, 0, 0], [0, -1.3, 0], [0, 0, -1.84]]}, {"site": "F2", "mean": -1.26, "tensor": [[-2.65, 0, 0], [0, -0.46, 0], [0, 0, -0.65]]}, {"site": "F3", "mean": -1.13, "tensor": [[-0.93, 0, 0], [0, -1.05, 0.36], [0, 0.34, -1.43]]}], "infrared_active_frequencies_cm-1": [83, 100, 124, 131, 170, 196, 218, 222, 268, 386, 419, 475, 513, 523], "permittivity_that_each_adds": [0.86, 0.28, 0.79, 0.35, 0.29, 0.0, 0.3, 0.01, 0.17, 0.18, 0.48, 0.13, 0.38, 0.07], "other_optical_frequencies_cm-1": [68, 79, 146, 150, 157, 165, 183, 218, 231, 232, 322, 373, 420, 477, 513, 531], "highest_polar_longitudinal_frequency_cm-1": 622}, "ground_state": {"method": "r²SCAN+U", "program": "dft", "energy_above_hull_meV_per_atom": 43, "magnetic_order": "antiferromagnetic"}, "notes_on_the_results": {"notes": ["Of the 4.29 that the ions add to the mean permittivity, 0.86 comes from the vibration at 83 cm⁻¹ (kinetic energy 71% Ba, 19% Mo and 11% F), 0.79 from that at 124 cm⁻¹ (70% Ba, 18% F and 11% Mo) and 0.48 from that at 419 cm⁻¹ (72% F and 27% Mo). The polar vibrations' mean frequency, weighted by what each adds and taken over inverse squares, is 131 cm⁻¹.", "The lowest optical vibration's kinetic energy is 64% Mo and 36% F, and the highest one's 84% F and 16% Mo.", "The structure's symmetry forbids piezoelectricity.", "For comparison, the crystal was relaxed again and calculated wholly in PBEsol, with a U of 4.38 eV on Mo. Its volume there is 0.1% smaller. Its gap on the k-mesh is then 4.23 eV. That gives a mean electronic permittivity of 2.68 and a static one of 7.57, with the lowest vibration at 66 cm⁻¹. That relaxation, and any run in PBEsol with phonons or Berry phases, count in this record's times, but not in its values.", "The remaining notes are on the crystal's structure and ground state.", "The crystal's relaxation began in space group C2/m with 11 atoms in the primitive cell, and ended within 0.03 Å of the higher symmetry of space group Immm.", "A U works against bonds between atoms of Mo or W, and favours moments in their place. In this crystal, atoms of Mo or W have moments, and their polyhedra share edges or faces. Not all such neighbours really bond. But if these do, their moments, their couplings and the gap may be false, and a form with shorter bonds may be more stable."]}, "run_times": {"this_property": ["r²SCAN+U finite-difference Γ-point phonons with their ground state (22 atoms, 36 k-points, spin-polarised): 7.6 min on 16 vCPUs (Intel Xeon).", "r²SCAN+U single point with Berry-phase polarisation, 34 runs (22 atoms, 48 k-points, spin-polarised): 13 to 51 s each on 16 vCPUs (Intel Xeon), summing to 17 min.", "HSE06 single point (22 atoms, 12 k-points, spin-polarised): 41 s on 16 vCPUs (Intel Xeon).", "HSE06 DFPT permittivity and Born charges with their ground state (22 atoms, 12 k-points, further k-points of its own for the field's response, spin-polarised): 4.8 min on 32 vCPUs (Intel Xeon).", "PBEsol+U single point (22 atoms, 36 k-points, spin-polarised): 17 s on 16 vCPUs (Intel Xeon).", "PBEsol+U relaxation, 2 runs (22 atoms, spin-polarised): 23 s (36 k-points, 8 steps) and 59 s (144 k-points, 2 steps) on 16 vCPUs (Intel Xeon).", "PBEsol+U single point with band energies, 2 runs (22 atoms, 144 k-points, spin-polarised): 35 s (bands at 24 k-points) and 56 s (bands at 146 k-points) on 16 vCPUs (Intel Xeon).", "PBEsol+U DFPT Γ-point phonons, permittivity and Born charges with their ground state (22 atoms, 36 k-points, further k-points of its own for the field's response, spin-polarised): 3.0 min on 16 vCPUs (Intel Xeon).", "Together these used 11 vCPU-hours."]}}